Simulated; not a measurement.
{"formula": "Eu3InO", "space_group": "Pm-3m", "property": "optical response and colour of a metal", "method": {"name": "r²SCAN+rVV10", "program": "dft", "known_error": "In our tests on 21 metals, its reflectance near 633 nm missed the measured one by 4 percentage points in the median, but by 19 to 28 in copper, TiN and AuAl₂, and in an earlier test by 38 in VN."}, "notes": ["The spectrum is that of independent particles, without local fields or spin–orbit coupling. The free electrons' damping isn't calculated, but taken as 0.1 eV. The transitions between bands are smeared by 0.1 eV, and their lifetimes, which would smooth peaks and dips, are left out.", "A reflectance is a flat surface's at normal incidence, and the colour is that of its mirror reflection in daylight. They and ε are means over polarisations. The film is free-standing and has that mean ε, and the sunlight is AM1.5G. The sphere is far smaller than the wavelength, and a value for a range is a mean over photon energy.", "These are the figures of the magnetic order that is given, and can change much with that order. The plasma energy and colour can be far off if the moments are false. r²SCAN+rVV10 misplaces the f levels of Eu, so the transitions from or to them are unreliable.", "The lowest plasmon is taken as the first energy at which ε₁ rises through zero with an ε₂ under 2, or under 5 if that zero is sharp. The strongest peak of energy loss can lie far higher. Over 8 eV ε₁ often grazes zero, so the plasmon can be many eV wide, and another zero could have counted. Its energy hasn't been tested against measurement.", "The remaining notes are on the crystal's structure and ground state.", "r²SCAN puts Eu's filled 4f levels too high, which narrows the gap of a compound of divalent Eu or closes it, and its volume can be 5% too small. It also binds trivalent Eu too weakly, by about 0.6 eV for each Eu atom beyond its usual error, in our test against measurement."], "caution": "The crystal's structure or ground state is in some doubt; see the notes after the results.", "values": {"unscreened_plasma_energy_of_free_electrons_eV": 2.67, "lowest_plasmon_eV": 8.72, "interband_onset_eV": null, "reflectance_percent": {"450 nm": 43, "550 nm": 47, "633 nm": 41, "650 nm": 40}, "permittivity_at_633_nm": {"ε1": 4.6, "ε2": 13}, "interband_ε2": {"0.5 eV": 38, "0.75 eV": 17, "1 eV": 12, "1.25 eV": 10, "1.5 eV": 11, "2 eV": 13, "3 eV": 6.8, "5 eV": 5.8}, "colour_CIELAB": {"L*": 73, "a*": -6, "b*": 3, "C*": 7}, "sunlight_absorbed_by_an_opaque_piece_percent": 54, "daylight_through_a_10_nm_film_percent": 33, "absorption_of_a_small_sphere_in_water_um2_per_um3": {"400 to 700 nm": 24, "700 to 1350 nm": 9.9}, "mean_interband_ε2_from_800_to_2500_nm": 15}, "structure": {"cell": {"a": 4.996}, "sites": [["Eu", "3c", 0, 0.5, 0.5], ["In", "1a", 0, 0, 0], ["O", "1b", 0.5, 0.5, 0.5]], "relaxed_in": "r²SCAN+rVV10", "starting_structure": "a calculated one from the Materials Project"}, "ground_state": {"method": "r²SCAN+rVV10", "program": "dft", "energy_above_hull_meV_per_atom": 0, "magnetic_order": "ferromagnetic", "kind_of_order_is_decided_in_this_method": false}, "notes_on_the_results": {"notes": ["The mean ε₁ first rises through zero at 1.16 eV, but with an ε₂ of 11 that is too damped to count as a plasmon. The lowest zero that is sharp, or has little loss, is the plasmon at 8.72 eV.", "Up to 8 eV, the mean ε₂ of the transitions between bands has local peaks of 14 at 2.2 eV and 6.8 at 4.2 eV. It is already over 1 at 0.3 eV, the lowest energy that is looked at, so no onset is given. A clear window, in which it stays under 1 just above the plasmon, is looked for only where the plasmon lies under 5 eV.", "Between 0.5 and 5 eV, a small sphere of it in water absorbs with its most prominent peak at 3.61 eV, where its cross-section for each volume is 56 μm² per μm³ and ε is −0.43 + 4.9i. The sphere's plasmon needs ε₁ near −3.5 and a small ε₂.", "The remaining notes are on the crystal's structure and ground state.", "The magnetic order is undecided, since the lowest states are too close to rank with confidence.", "r²SCAN+rVV10 can choose the wrong magnetic order in a metal."]}, "run_times": {"this_property": ["r²SCAN+rVV10 single point with independent-particle optics (5 atoms, 864 k-points, 72 empty bands, spin-polarised): 8.1 min on 4 vCPUs (AMD EPYC)."]}}